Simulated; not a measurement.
{"formula": "Y4Ni3Rh", "space_group": "Pmm2", "property": "orbital make-up of the electronic states", "method": {"name": "r²SCAN, with Löwdin's projections of the states", "program": "our DFT code", "known_error": "In our tests on 61 crystals, our DFT code and VASP agreed within 0.05 eV on a centre and 1 point on a share nine times in ten, but another choice of orbitals often changes a share by 10 to 60% of itself, and typically moves a centre by 0.1 eV, or by 0.3 for an early metal's d and 0.7 for a metal's p."}, "notes": ["Our DFT code projects the states on free atoms' orbitals, made orthogonal by Löwdin's method, and our own script averages over energy, so counts and shares are approximate.", "A shell's centre is the mean energy of the middle 80% of its filled states, over all its element's atoms, and its marks are the means around their 10% and 90% points. Its count includes its share of the bonds, so a formally empty shell has one too.", "Energies are from the Fermi level, and states are counted down to −12 eV, or −17 for Y 4d. A shell may have gaps between its marks, so its centre is a mean and needn't be a level. Weight in a distant band can pull a mark far out, and the centre too.", "Densities of states are of both spins, and are converged to about 5%, except beside narrow peaks and in dips. Those at the Fermi level are averaged over about 0.1 eV, so beside a steep edge they take in its tail.", "The rest of the states lies in shells that aren't named, such as most elements' outer s, or in no orbital, as between the atoms. Most metals' empty p shells aren't projected on, so their neighbours' counts and shares take in part of that weight.", "The d shell of Y is wide enough to take in part of the neighbours' states, so its weight in the filled states and at the Fermi level can be too high."], "values": {"filled_shells": {"Y 4d": {"electrons_per_atom": 2.0, "centre_eV": -2.09, "lower_mark_eV": -3.7, "upper_mark_eV": -0.4}, "Ni 3d": {"electrons_per_atom": 8.9, "centre_eV": -1.8, "lower_mark_eV": -2.8, "upper_mark_eV": -1.0}, "Rh 4d": {"electrons_per_atom": 8.5, "centre_eV": -2.51, "lower_mark_eV": -3.5, "upper_mark_eV": -1.2}}, "states_at_the_fermi_level_per_eV_per_atom": 0.7, "mean_states_per_eV_per_atom_in_ranges_from_the_fermi_level": {"−1.5 to 0 eV": 1.39, "−0.3 to 0 eV": 0.67, "0 to 0.3 eV": 0.73, "0 to 1.5 eV": 0.94}, "shares_at_the_fermi_level_percent": {"Y 4d": 50, "Ni 3d": 21, "Rh 4d": 5, "the rest": 24}, "states_at_the_fermi_level_per_eV_per_atom_of_its_element": {"Y 4d": 0.7, "Ni 3d": 0.4, "Rh 4d": 0.28}}, "structure": {"cell": {"a": 3.84, "b": 4.063, "c": 10.466}, "sites": [["Y", "1a", 0, 0, 0], ["Y", "1b", 0, 0.5, 0.2815], ["Y", "1c", 0.5, 0, 0.5007], ["Y", "1d", 0.5, 0.5, 0.7809], ["Ni", "1a", 0, 0, 0.7058], ["Ni", "1b", 0, 0.5, 0.5753], ["Ni", "1c", 0.5, 0, 0.2196], ["Rh", "1d", 0.5, 0.5, 0.063]], "relaxed_in": "r²SCAN", "starting_structure": "a calculated one from the Alexandria database"}, "ground_state": {"method": "r²SCAN", "program": "our DFT code", "energy_above_hull_meV_per_atom": 9, "magnetic_order": "none"}, "notes_on_the_results": {"notes": ["Within 1.5 eV of the Fermi level the density of states, per eV and atom and averaged over about 0.1 eV, is highest (3.33) at the lower end of that range. Within 1.5 eV of the Fermi level it is lowest (0.28) at −0.65 eV."]}, "run_times": {"this_property": ["Our DFT code, r²SCAN single point with density of states (8 atoms, 324 k-points, 1,904-point k-mesh for the density of states): 45 s on 16 vCPUs (AMD EPYC)."]}}